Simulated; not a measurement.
{"formula": "Sc6Ni2Pt", "space_group": "Immm", "property": "plasma frequency and Fermi velocity", "method": {"name": "r²SCAN", "program": "The DFT code and BoltzTraP2 26.3.1", "known_error": "In our tests on 28 metals, its plasma frequencies missed the measured ones by 13% in the median and were mostly too high, most of all in the magnets Fe and FeSn, at 1.7 and 2.6 times the measured."}, "notes": ["BoltzTraP2 interpolated the bands from 1879 irreducible k-points. The sums over the Fermi surface are at 300 K, without spin–orbit coupling. The plasma frequency is Drude's, unscreened. All electrons are taken to have one mean free path λ, which isn't calculated. Correlations that make electrons heavier are left out."], "values": {"plasma_frequency_eV": 1.65, "rms_fermi_velocity_1e5_m_per_s": 1.42, "resistivity_times_mean_free_path_1e-16_ohm_m2": 28.8, "lowest_plasma_frequency_eV": 1.41, "highest_plasma_frequency_eV": 1.77, "resistivity_times_mean_free_path_along_best_axis_1e-16_ohm_m2": 25.5, "resistivity_times_mean_free_path_along_worst_axis_1e-16_ohm_m2": 37.6}, "structure": {"cell": {"a": 8.71, "b": 8.821, "c": 8.919}, "sites": [["Sc", "8l", 0, 0.2032, 0.171], ["Sc", "8m", 0.3065, 0, 0.248], ["Sc", "8n", 0.3192, 0.2722, 0], ["Ni", "4e", 0.15, 0, 0], ["Ni", "4i", 0, 0, 0.3745], ["Pt", "2b", 0, 0.5, 0.5], ["Pt", "2d", 0.5, 0, 0.5]], "relaxed_in": "r²SCAN", "starting_structure": "a calculated one from the Alexandria database"}, "ground_state": {"method": "r²SCAN", "program": "dft", "energy_above_hull_meV_per_atom": 20, "magnetic_order": "none"}, "notes_on_the_results": {"notes": ["The plasma frequency is 1.77 eV along c, 1.73 along b and 1.41 along a, with a root mean square of 1.65. On their own k-mesh, these sums have 0.98 states per eV and atom at the Fermi level.", "The resistivity times λ is 25.5 × 10⁻¹⁶ Ω m² along c, 26.1 along b and 37.6 along a, with a harmonic mean of 28.8."]}, "run_times": {"this_property": ["r²SCAN single point with band energies, 11 runs (18 atoms, 5×5×5 k-mesh): from 15 s (bands at 46 k-points) to 69 s (bands at 729 k-points) on 16 vCPUs (AMD EPYC), summing to 8.0 min.", "BoltzTraP2, band interpolation and Boltzmann transport, 5 runs (18 atoms, 11 bands): from 5 s (46 irreducible k-points) to 20 s (1,879 irreducible k-points) on 4 vCPUs (AMD EPYC), summing to 47 s.", "Together these used 2.2 vCPU-hours."]}}